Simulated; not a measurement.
{"formula": "Co3(AsO4)2", "space_group": "P2_1/c", "property": "band gap and magnetic moments under pressure", "method": {"name": "r²SCAN+U (U = 2.3 eV on Co), from cells of slightly less and more volume with the shape and atoms relaxed, at 0 K", "program": "dft", "known_error": "In our tests of r²SCAN on nine mostly stiff crystals without moments, the gap's dE/d ln V was on average 1.0 eV from the measured one and its dE/dP 7 meV per GPa, though a soft crystal's error per GPa can be many times that, and those tests say nothing of a magnet's slopes."}, "notes": ["The remaining notes are on the crystal's structure and ground state.", "In our tests on oxides, the gap in r²SCAN with a U missed measured ones by 0.5 eV on average, and was about as often too wide as too narrow.", "r²SCAN+U can choose the wrong magnetic order, or give one to a crystal that really has none."], "values": {"gap_slope_with_pressure_meV_per_GPa": 11.2, "gap_slope_with_log_volume_eV": -1.1, "least_direct_gap_slope_with_log_volume_eV": -1.72, "log_moment_slope_with_log_volume": 0.04, "hydrostatic_bulk_modulus_GPa": 97.9}, "structure": {"cell": {"a": 6.479, "b": 8.526, "c": 11.186, "beta": 90.78}, "sites": [["Co", "4e", 0.1091, 0.1687, 0.0554], ["Co", "4e", 0.2416, 0.6682, 0.6402], ["Co", "4e", 0.389, 0.0553, 0.6244], ["As", "4e", 0.1027, 0.0452, 0.3559], ["As", "4e", 0.3916, 0.5854, 0.3661], ["O", "4e", 0.0369, 0.2309, 0.3958], ["O", "4e", 0.076, 0.0961, 0.6172], ["O", "4e", 0.1374, 0.0398, 0.2064], ["O", "4e", 0.1989, 0.5699, 0.4698], ["O", "4e", 0.2953, 0.6417, 0.2322], ["O", "4e", 0.3253, 0.5024, 0.9289], ["O", "4e", 0.4279, 0.211, 0.0784], ["O", "4e", 0.4721, 0.095, 0.8264]], "relaxed_in": "r²SCAN+U (U = 2.3 eV on Co)", "starting_structure": "a calculated one from the Materials Project"}, "ground_state": {"method": "r²SCAN+U", "program": "dft", "energy_above_hull_meV_per_atom": 10, "band_gap_eV": 2.59, "magnetic_order": "antiferromagnetic"}, "notes_on_the_results": {"notes": ["With 2% less and more volume (steps of 0.02 in ln V), and the shape and atoms relaxed, in the same magnetic order, the pressure changes by +2.27 and −1.65 GPa, which is a bulk modulus of 97.9 GPa. Each 1% of volume changes a by 0.23%, b by 0.51% and c by 0.27%, and the angles too.", "The r²SCAN+U gap changes by +24 meV when squeezed and by −20 meV when stretched, so dE/d ln V is −1.10 eV and dE/dP is 11.2 meV per GPa.", "The least direct gap changes by +39 meV when squeezed and by −30 meV when stretched, so its dE/d ln V is −1.72 eV and its dE/dP is 17.6 meV per GPa.", "The integral of the spin density's size, which is 0.68 μB per atom, changes by −0.08% when squeezed and by +0.09% when stretched, so d ln m/d ln V is 0.04.", "The remaining notes are on the crystal's structure and ground state.", "The crystal lies 10 meV per atom above another structure of this formula, one from the Materials Project in space group P2_1/c too but with its atoms arranged differently."]}, "run_times": {"this_property": ["r²SCAN+U relaxation in a fixed cell, 9 runs (52 atoms, 72 k-points, spin-polarised): from 7.9 min (4 steps) to 13 min (6 steps) on 16 vCPUs (AMD EPYC), summing to 94 min.", "r²SCAN+U single point with band energies, 3 runs (52 atoms, 72 k-points, bands at 39 k-points, spin-polarised): 2.5 to 3.7 min each on 16 vCPUs (AMD EPYC), summing to 8.8 min.", "Together these used 27 vCPU-hours."]}}